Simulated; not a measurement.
{"formula": "Sr2Zn2As3", "space_group": "C2/m", "property": "point defect", "of": {"defect": "N on As's site", "site": ["As", "4i", 0.109, 0, 0.9563]}, "method": {"name": "HSE06 supercell at one k-point, with the atoms held where r²SCAN left them after a search in PBEsol, and corrected for its size", "program": "VASP 6.6.1, with our DFT code for the band gap and the permittivities, and pydefect 0.10.1 for the correction", "known_error": "This sort of defect wasn't checked systematically, but donors' levels deeper than 0.1 eV were 0.3 eV from measured ones on average, and anion vacancies' 0.5 eV."}, "notes": ["Charges from +2 to −2 were calculated, in a supercell of 56 atoms whose images lie 10.4 Å apart. There, at one mean-value k-point, away from Γ, VASP relaxed 19 defect structures with PBEsol, and then, with r²SCAN, the best at each charge that the defect held. A relaxation stops, often at its first step in the second functional, once it is predicted to gain under 4 meV more in the first or 8 meV in the second, and that gain is counted. One that runs out of steps may have up to 50 meV left. The size correction (after Kumagai and Oba) uses a static permittivity of 16.5 to 18.8 by axis, from our DFT code's perturbation theory with r²SCAN. That functional gives this crystal a direct gap of only 0.40 eV, so the permittivity is a rough one, from a coarse k-mesh that avoids the points of high symmetry. Of three sites it is on the one that is lowest at a charge of 0, by 0.08 and 0.44 eV in PBEsol. Its other charges were started only there, and on another site its levels may differ.", "VASP then ran HSE06 on one of the defect's structures and on the perfect cell, with the atoms held. Those are the states that were stable in r²SCAN or might become so, and the hybrid hasn't tested any other charge. The valence-band top is the perfect cell's highest level, moved by r²SCAN's step from its k-point to the true top, and the gap of 0.7 eV is HSE06's by our DFT code.", "An electron that might trap itself beside it wasn't sought. Only the nearest neighbours are listed, so longer bonds may be left out."], "caution": "The crystal's structure or ground state is in some doubt; see the notes after the results.", "structure": {"cell": {"a": 16.28, "b": 4.28, "c": 11.967, "beta": 126.31}, "sites": [["Sr", "4i", 0.1069, 0, 0.4505], ["Sr", "4i", 0.2337, 0, 0.8369], ["Zn", "4i", 0.0879, 0, 0.1493], ["Zn", "4i", 0.4618, 0, 0.187], ["As", "4i", 0.109, 0, 0.9563], ["As", "4i", 0.3498, 0, 0.7059], ["As", "4i", 0.4252, 0, 0.3751]], "relaxed_in": "r²SCAN", "starting_structure": "a measured one from the Crystallography Open Database"}, "values": {"host_band_gap_eV": 0.65, "stable_charges": [0], "transition_levels": []}, "ground_state": {"method": "r²SCAN", "program": "our DFT code", "energy_above_hull_meV_per_atom": 0, "magnetic_order": "none"}, "notes_on_the_results": {"notes": ["The defect is neutral at every Fermi level, with no level found in the gap. No positive state was found to be stable in the gap. No negative state was found to be stable in the gap.", "Counting from the valence-band top, the study from r²SCAN's energies, in the same gap, has no level in the gap.", "At a charge of 0, it has 3 Zn at 2.10 Å, where As had 4 Zn at 2.53 to 2.66 Å (of which 1 Zn is now 3.15 Å away).", "The remaining notes are on the crystal's structure and ground state.", "In r²SCAN, a gap as narrow as this crystal's is often half the real one, or less."]}, "run_times": {"this_property": ["Our DFT code, r²SCAN single point (14 atoms, 36 k-points): 15 s on 4 vCPUs (AMD EPYC).", "Our DFT code, HSE06 single point with band energies (14 atoms, 54 k-points, bands at 6 k-points): 5.1 min on 16 vCPUs (AMD EPYC).", "Our DFT code, r²SCAN single point with band energies (14 atoms, 81 k-points, bands at 4 k-points): 19 s on 4 vCPUs (AMD EPYC).", "Our DFT code, r²SCAN DFPT permittivity and Born charges with their ground state (14 atoms, 30 k-points): 3.9 min on 16 vCPUs (AMD EPYC).", "Our DFT code, r²SCAN DFPT Γ-point phonons with their ground state (14 atoms, 30 k-points): 14 min on 16 vCPUs (AMD EPYC).", "pydefect, finite-size charge corrections, 15 runs: 2 to 3 s each on 4 vCPUs (Intel Xeon), summing to 32 s.", "Its runs, timed or not, include those on the perfect crystal, and the semilocal search for the defect's structures."]}}